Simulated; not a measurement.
{"material": "amorphous Be₀.₉Ti₀.₁O₁.₁ on Ge", "family": "amorphous insulators on silicon, germanium and other cubic channels", "design": {"channel": "Ge", "host": "Be", "guest": "Ti", "share": 0.1, "nitrogen": 0}, "what": "one cell of amorphous Be₀.₉Ti₀.₁O₁.₁", "formula": "Be61Ti7O75", "method": "Quenched from the melt with the learned potential PET-MAD, which also gave the vibrations, and relaxed with its cell in r²SCAN (our DFT code). The gap with vibrations is from one snapshot, so its difference from the gap at rest is noisy. A gap is at Γ. It passes over one filled level for every 20 anions, and up to as many empty ones that are spread over fewer than ten atoms. The optical permittivity is from r²SCAN in VASP.", "check_against_measurements": {"summary": "This method failed its check, against internal photoemission from one group on 12 channels and photoemission from seven groups on silicon. Between channels, a change in the insulator's conduction edge over the channel's valence edge was 0.68 eV off (root mean square), where 0.5 was allowed and predicting no change gives 0.70. A change of insulator was 0.69 eV off for electrons, against 0.64, and 0.87 for holes, against 0.92. Without silica, both were about twice as far off as predicting no change. Against internal photoemission, the conduction edges of insulators other than silica lay 0.5 eV too low on silicon, on average, and 0.5 eV too high on germanium. Barriers for holes were 0.7 eV too high on average, and Al₂O₃'s and HfO₂'s on silicon 0.9 to 2.3 eV too high. Nine of the alloy channels weren't compared, SiGe among them. The channel's gap, which the barrier for electrons subtracts, is unchecked, as are the density, the permittivity and the bonds.", "properties": {}}, "caveats": ["By our own rule, a cell is partly crystallised if its cations' strongest Bragg peak is over half a perfect crystal's. Glassy ones have 0.15 to 0.4 of it, and some lie between.", "The hybrid's gaps of these glasses can miss those of real films by about 2 eV either way. Silica's is 9.9 eV against a measured 8.9 (Afanas'ev and Stesmans, 2000)."], "quench_ps": 15.0, "partly_crystallised": false, "density_g_cm3": 2.585, "optical_permittivity_zz": 2.981, "gap_ev": {"r2scan": 3.799, "hse06": 5.151, "dielectric_dependent_pbe0": 6.838, "dielectric_dependent_pbe0_with_vibrations": 6.676}, "cations": {"Be": {"anions_around": 3.623, "median_bond_angstrom": 1.614}, "Ti": {"anions_around": 5.0, "median_bond_angstrom": 1.852}}, "largest_force_left_ev_angstrom": 0.024, "structure_from_learned_potential": {"lattice_angstrom": [[11.032, 0.0, 0.0], [0.0, 11.032, 0.0], [0.0, 0.0, 11.032]], "sites_fractional": [["Be", 0.9666, 0.3968, 0.9393], ["Be", 0.0713, 0.5721, 0.5649], ["Be", 0.263, 0.566, 0.8868], ["Be", 0.4462, 0.8717, 0.2443], ["O", 0.9612, 0.5385, 0.9077], ["Be", 0.3196, 0.219, 0.1301], ["Be", 0.1875, 0.5734, 0.4015], ["O", 0.3091, 0.7129, 0.662], ["O", 0.2651, 0.3052, 0.3913], ["Be", 0.8671, 0.2571, 0.0413], ["O", 0.4399, 0.558, 0.5877], ["Be", 0.1778, 0.7217, 0.7202], ["Be", 0.1982, 0.3726, 0.5126], ["Ti", 0.6568, 0.7181, 0.896], ["O", 0.7893, 0.5056, 0.071], ["Be", 0.2287, 0.9914, 0.1868], ["Be", 0.5106, 0.0422, 0.4816], ["O", 0.5309, 0.7055, 0.0038], ["O", 0.3046, 0.9031, 0.2713], ["Be", 0.2587, 0.0592, 0.5338], ["O", 0.9589, 0.6004, 0.1792], ["O", 0.8331, 0.2996, 0.6501], ["Be", 0.9639, 0.7866, 0.6425], ["O", 0.4198, 0.1612, 0.7825], ["Be", 0.1072, 0.2063, 0.5449], ["O", 0.3911, 0.9227, 0.8316], ["O", 0.3015, 0.6704, 0.3957], ["Be", 0.1992, 0.287, 0.9174], ["Be", 0.7393, 0.3748, 0.5811], ["O", 0.0441, 0.7538, 0.9881], ["O", 0.7052, 0.3557, 0.4479], ["O", 0.5135, 0.7493, 0.2778], ["Be", 0.141, 0.8091, 0.0844], ["Be", 0.2248, 0.7895, 0.3264], ["O", 0.0235, 0.2026, 0.66], ["O", 0.6201, 0.0822, 0.1751], ["O", 0.0744, 0.7075, 0.6163], ["O", 0.8045, 0.7275, 0.9748], ["O", 0.5731, 0.2937, 0.2682], ["Be", 0.0094, 0.02, 0.0532], ["O", 0.4997, 0.9676, 0.3427], ["O", 0.3509, 0.3636, 0.1775], ["O", 0.9685, 0.3644, 0.0802], ["Be", 0.6234, 0.0281, 0.3043], ["O", 0.8568, 0.0807, 0.5217], ["O", 0.2779, 0.7713, 0.0182], ["Be", 0.0472, 0.7653, 0.4714], ["Be", 0.9104, 0.808, 0.0347], ["O", 0.7387, 0.9347, 0.3348], ["O", 0.968, 0.0153, 0.3023], ["Be", 0.0601, 0.2626, 0.124], ["Be", 0.418, 0.6344, 0.3053], ["O", 0.8094, 0.1951, 0.3038], ["Be", 0.5074, 0.0662, 0.098], ["Be", 0.9437, 0.1474, 0.2521], ["Be", 0.9741, 0.3534, 0.6085], ["O", 0.657, 0.4685, 0.637], ["O", 0.1899, 0.2736, 0.0616], ["O", 0.1518, 0.4783, 0.2923], ["Be", 0.1847, 0.1891, 0.3334], ["Be", 0.2636, 0.3945, 0.2829], ["Be", 0.4954, 0.4048, 0.2256], ["O", 0.3783, 0.6116, 0.17], ["Be", 0.4917, 0.5993, 0.096], ["Be", 0.0324, 0.3706, 0.3403], ["Be", 0.274, 0.4037, 0.0565], ["O", 0.4821, 0.3104, 0.4991], ["Be", 0.5904, 0.2622, 0.406], ["O", 0.2141, 0.5378, 0.0201], ["O", 0.1924, 0.1738, 0.8328], ["O", 0.49, 0.5089, 0.3447], ["Be", 0.7702, 0.1194, 0.4199], ["O", 0.9568, 0.1458, 0.094], ["O", 0.1546, 0.8485, 0.7945], ["Be", 0.2611, 0.9233, 0.7631], ["Ti", 0.6565, 0.782, 0.3569], ["O", 0.5494, 0.4711, 0.0989], ["Be", 0.4367, 0.4306, 0.8653], ["Be", 0.8343, 0.5844, 0.9559], ["O", 0.7276, 0.2716, 0.0828], ["Be", 0.0866, 0.2382, 0.7774], ["O", 0.6175, 0.7652, 0.5178], ["Be", 0.3557, 0.2447, 0.4893], ["O", 0.1426, 0.0963, 0.4536], ["O", 0.0544, 0.3322, 0.4856], ["O", 0.6264, 0.1212, 0.4312], ["O", 0.8462, 0.3163, 0.903], ["Be", 0.0365, 0.8416, 0.8684], ["O", 0.4599, 0.9296, 0.1004], ["O", 0.2487, 0.2522, 0.5995], ["O", 0.1497, 0.6054, 0.816], ["O", 0.2083, 0.5144, 0.5323], ["Be", 0.0484, 0.4991, 0.7865], ["Ti", 0.5377, 0.4662, 0.5007], ["Be", 0.4256, 0.0302, 0.7283], ["O", 0.3388, 0.3473, 0.9225], ["O", 0.1289, 0.9554, 0.0996], ["O", 0.7548, 0.9167, 0.6509], ["O", 0.0808, 0.3601, 0.8508], ["Be", 0.8676, 0.9244, 0.2668], ["Be", 0.0702, 0.6136, 0.2594], ["O", 0.2795, 0.0253, 0.6661], ["O", 0.8874, 0.826, 0.1734], ["Be", 0.8021, 0.3333, 0.3452], ["Be", 0.0751, 0.6186, 0.9464], ["Be", 0.2583, 0.6463, 0.1144], ["Be", 0.0673, 0.9823, 0.3948], ["O", 0.8347, 0.1094, 0.7713], ["O", 0.5524, 0.7157, 0.752], ["O", 0.0018, 0.4822, 0.6544], ["Be", 0.8238, 0.2498, 0.7882], ["Be", 0.3653, 0.031, 0.3308], ["Ti", 0.6744, 0.4091, 0.0083], ["Ti", 0.6037, 0.8486, 0.6551], ["O", 0.6683, 0.8882, 0.8572], ["O", 0.065, 0.2407, 0.2697], ["Ti", 0.8195, 0.9483, 0.8172], ["O", 0.7602, 0.6758, 0.3103], ["Be", 0.6659, 0.213, 0.1963], ["O", 0.1308, 0.86, 0.4096], ["Be", 0.6441, 0.4756, 0.7736], ["Be", 0.866, 0.6937, 0.2197], ["O", 0.9254, 0.8371, 0.5182], ["Be", 0.4207, 0.6393, 0.7162], ["Be", 0.406, 0.2121, 0.9116], ["Ti", 0.4141, 0.8372, 0.9727], ["O", 0.4216, 0.1617, 0.0415], ["O", 0.9021, 0.4139, 0.3032], ["Be", 0.8865, 0.1549, 0.636], ["O", 0.9273, 0.8279, 0.7694], ["Be", 0.3152, 0.6279, 0.545], ["O", 0.5121, 0.9819, 0.6178], ["Be", 0.9052, 0.4699, 0.1677], ["O", 0.9326, 0.9441, 0.9567], ["Be", 0.8419, 0.9428, 0.5418], ["O", 0.7153, 0.5588, 0.8627], ["O", 0.5714, 0.3892, 0.8584], ["O", 0.3907, 0.5574, 0.8339], ["O", 0.3741, 0.0982, 0.461], ["O", 0.0549, 0.6349, 0.4095], ["O", 0.1635, 0.718, 0.2031], ["O", 0.2785, 0.1185, 0.2373], ["Be", 0.2855, 0.1681, 0.7253]]}, "structure_after_r2scan": {"lattice_angstrom": [[11.133, 0.104, -0.139], [0.104, 11.016, 0.083], [-0.139, 0.083, 10.923]], "sites_fractional": [["Be", 0.965, 0.3961, 0.9352], ["Be", 0.0713, 0.5797, 0.5596], ["Be", 0.2598, 0.5676, 0.8882], ["Be", 0.4464, 0.8714, 0.2471], ["O", 0.9605, 0.5392, 0.9053], ["Be", 0.3171, 0.2193, 0.1316], ["Be", 0.1881, 0.5727, 0.4016], ["O", 0.3106, 0.7127, 0.6592], ["O", 0.2622, 0.3039, 0.3931], ["Be", 0.8652, 0.2602, 0.0399], ["O", 0.4391, 0.5512, 0.5943], ["Be", 0.1822, 0.72, 0.7162], ["Be", 0.1977, 0.3708, 0.5168], ["Ti", 0.6557, 0.7182, 0.8962], ["O", 0.7883, 0.5071, 0.0714], ["Be", 0.2262, 0.9915, 0.1854], ["Be", 0.512, 0.0417, 0.4815], ["O", 0.5344, 0.7084, 0.0086], ["O", 0.3054, 0.9014, 0.2711], ["Be", 0.2611, 0.0537, 0.5322], ["O", 0.9589, 0.6002, 0.1765], ["O", 0.8478, 0.3032, 0.6457], ["Be", 0.969, 0.796, 0.6384], ["O", 0.423, 0.1593, 0.7842], ["Be", 0.1078, 0.2011, 0.5503], ["O", 0.3972, 0.9187, 0.8332], ["O", 0.3022, 0.6669, 0.3968], ["Be", 0.1981, 0.2904, 0.9171], ["Be", 0.7431, 0.3728, 0.5796], ["O", 0.0429, 0.7564, 0.9849], ["O", 0.7046, 0.3515, 0.4471], ["O", 0.5126, 0.7474, 0.2829], ["Be", 0.1379, 0.8116, 0.0839], ["Be", 0.2253, 0.7894, 0.326], ["O", 0.032, 0.1763, 0.6643], ["O", 0.6223, 0.0806, 0.1739], ["O", 0.0773, 0.7136, 0.6134], ["O", 0.8064, 0.7271, 0.9709], ["O", 0.5731, 0.2918, 0.2651], ["Be", 0.9998, 0.0204, 0.057], ["O", 0.5002, 0.9689, 0.3423], ["O", 0.3493, 0.365, 0.1801], ["O", 0.9675, 0.3667, 0.0789], ["Be", 0.6244, 0.0253, 0.3052], ["O", 0.8564, 0.0831, 0.5203], ["O", 0.2748, 0.7746, 0.0195], ["Be", 0.0493, 0.7691, 0.4676], ["Be", 0.9066, 0.811, 0.0339], ["O", 0.7381, 0.9284, 0.3386], ["O", 0.9638, 0.0153, 0.3023], ["Be", 0.0592, 0.2642, 0.1242], ["Be", 0.4182, 0.6335, 0.3073], ["O", 0.8068, 0.1976, 0.301], ["Be", 0.5067, 0.0661, 0.0995], ["Be", 0.9408, 0.1484, 0.2515], ["Be", 0.9698, 0.3707, 0.6002], ["O", 0.6593, 0.4618, 0.638], ["O", 0.1877, 0.2779, 0.0628], ["O", 0.1516, 0.4799, 0.2921], ["Be", 0.1832, 0.1882, 0.335], ["Be", 0.2628, 0.395, 0.2846], ["Be", 0.4936, 0.4036, 0.2245], ["O", 0.3792, 0.6141, 0.1692], ["Be", 0.4927, 0.6022, 0.0985], ["Be", 0.0292, 0.3683, 0.3422], ["Be", 0.2702, 0.4065, 0.0585], ["O", 0.4824, 0.3049, 0.4991], ["Be", 0.5891, 0.2603, 0.4042], ["O", 0.2088, 0.5415, 0.0219], ["O", 0.2009, 0.1741, 0.8384], ["O", 0.4901, 0.506, 0.3468], ["Be", 0.7684, 0.1284, 0.4215], ["O", 0.9553, 0.1494, 0.0942], ["O", 0.1656, 0.8442, 0.7934], ["Be", 0.27, 0.9169, 0.76], ["Ti", 0.6588, 0.776, 0.3591], ["O", 0.5483, 0.4729, 0.1009], ["Be", 0.4337, 0.4353, 0.87], ["Be", 0.8345, 0.5841, 0.9548], ["O", 0.7268, 0.273, 0.0807], ["Be", 0.0894, 0.2289, 0.7778], ["O", 0.6228, 0.7588, 0.5208], ["Be", 0.3556, 0.2423, 0.4914], ["O", 0.1436, 0.0954, 0.4536], ["O", 0.0543, 0.3315, 0.4915], ["O", 0.6271, 0.1195, 0.4306], ["O", 0.8455, 0.3183, 0.8997], ["Be", 0.0498, 0.8295, 0.8588], ["O", 0.4591, 0.9304, 0.1034], ["O", 0.2503, 0.2512, 0.6032], ["O", 0.1466, 0.6046, 0.8134], ["O", 0.2077, 0.5134, 0.5352], ["Be", 0.0445, 0.5031, 0.7826], ["Ti", 0.5348, 0.4608, 0.5051], ["Be", 0.4302, 0.0287, 0.7301], ["O", 0.3353, 0.3517, 0.9225], ["O", 0.1233, 0.9568, 0.0994], ["O", 0.7578, 0.9146, 0.6453], ["O", 0.0765, 0.3569, 0.8445], ["Be", 0.8658, 0.9216, 0.2706], ["Be", 0.0708, 0.6138, 0.2565], ["O", 0.284, 0.0229, 0.6667], ["O", 0.8861, 0.8243, 0.1759], ["Be", 0.7988, 0.3356, 0.3424], ["Be", 0.0743, 0.6161, 0.9497], ["Be", 0.2577, 0.6496, 0.1147], ["Be", 0.0662, 0.983, 0.3957], ["O", 0.8329, 0.1115, 0.7684], ["O", 0.5516, 0.7127, 0.752], ["O", 0.9965, 0.4951, 0.6475], ["Be", 0.8289, 0.2514, 0.7843], ["Be", 0.3645, 0.0299, 0.3306], ["Ti", 0.6719, 0.414, 0.0085], ["Ti", 0.6093, 0.8473, 0.6567], ["O", 0.6691, 0.8845, 0.8465], ["O", 0.0624, 0.2414, 0.2717], ["Ti", 0.821, 0.9505, 0.8165], ["O", 0.7613, 0.6696, 0.3092], ["Be", 0.6673, 0.2116, 0.1949], ["O", 0.134, 0.8614, 0.4082], ["Be", 0.6416, 0.4767, 0.7736], ["Be", 0.8656, 0.6916, 0.2203], ["O", 0.9282, 0.843, 0.5108], ["Be", 0.4214, 0.6406, 0.7203], ["Be", 0.4006, 0.2119, 0.9118], ["Ti", 0.4125, 0.8352, 0.9784], ["O", 0.4175, 0.1623, 0.0443], ["O", 0.8998, 0.4141, 0.3044], ["Be", 0.8954, 0.1511, 0.6353], ["O", 0.9391, 0.8392, 0.7668], ["Be", 0.3164, 0.6237, 0.5461], ["O", 0.5153, 0.9814, 0.6189], ["Be", 0.9046, 0.4709, 0.1664], ["O", 0.911, 0.9499, 0.9672], ["Be", 0.8381, 0.9445, 0.5334], ["O", 0.7137, 0.5581, 0.863], ["O", 0.5669, 0.3947, 0.859], ["O", 0.3879, 0.565, 0.8425], ["O", 0.3738, 0.0961, 0.4614], ["O", 0.0562, 0.6376, 0.4079], ["O", 0.1626, 0.7185, 0.2025], ["O", 0.2748, 0.118, 0.2373], ["Be", 0.2883, 0.1664, 0.7274]]}, "run_times": ["r²SCAN and HSE06 on the channel's crystal in our DFT code (8 atoms): 44 s on 16 vCPUs (Intel Xeon).", "melt, quench and vibrations of the glass with PET-MAD, 6 runs (143 atoms): 4,485 to 5,767 s each on 4 vCPUs (AMD EPYC).", "r²SCAN relaxation of the glass in our DFT code, 6 runs (143 atoms): 129 to 551 s each on 16 vCPUs (AMD EPYC, Intel Xeon).", "levels of the glass in our DFT code, once with HSE06 and twice with dielectric-dependent PBE0, 6 runs (143 atoms): 207 to 788 s each on 16 vCPUs (AMD EPYC, Intel Xeon).", "melt and quench of the insulator on the channel with PET-MAD, 10 runs (278 atoms): 787 to 2,711 s each on 16 vCPUs (AMD EPYC, Intel Xeon).", "r²SCAN relaxation of the stack in our DFT code, 10 runs (278 atoms): 157 to 443 s each on 16 vCPUs (AMD EPYC, Intel Xeon)."]}